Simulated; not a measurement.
{"formula": "Cs2LiNp3O12", "space_group": "R-3m", "property": "Bader charges", "method": {"name": "r²SCAN, with Bader's analysis of the density", "program": "our DFT code", "known_error": "In our tests on over 100 crystals, our DFT code's and VASP's mean charges of an element differed by 0.01 e in the median, and by about 0.3 e at most, in perchlorates, where our DFT code's match a calculation with all the electrons."}, "notes": ["Sites are numbered by element in the order of the structure's list, and are given only where an element's atoms differ by 0.05 e or more.", "A Bader charge is not an oxidation state: in a salt it's usually smaller, and in an alloy it also counts how the atoms share the space.", "Our own script averages the atoms' charges, and gives any maximum of the density on a bond between two like atoms of a non-metal or metalloid to those atoms.", "The values leave out spin–orbit coupling.", "The remaining notes are on the crystal's structure and ground state.", "Where empty 5f levels set the gap, that in r²SCAN can be far narrower than a hybrid functional's, and we haven't tested it against measurement.", "With spin–orbit coupling a gap in r²SCAN is usually too narrow, so it needn't be nearer the real one than the gap without."], "structure": {"cell": {"a": 7.902, "c": 17.429}, "sites": [["Cs", "6c", 0, 0, 0.3764], ["Li", "3a", 0, 0, 0], ["Np", "9d", 0.5, 0, 0.5], ["O", "18h", 0.1291, 0.8709, 0.1922], ["O", "18h", 0.1279, 0.8721, 0.9327]], "relaxed_in": "r²SCAN", "starting_structure": "a calculated one from the Alexandria database"}, "values": {"mean_charges_e": {"Cs": 0.92, "Li": 0.92, "Np": 2.97, "O": -0.97}, "charges_of_unlike_sites_e": {"O1": -1.04, "O2": -0.9}, "mean_basin_volumes_Å3": {"Cs": 39.0, "Li": 3.1, "Np": 13.3, "O": 16.0}}, "ground_state": {"method": "r²SCAN", "program": "our DFT code", "energy_above_hull_meV_per_atom": 18, "magnetic_order": "none"}, "run_times": {"this_property": ["Our DFT code, r²SCAN single point with Bader charges (18 atoms, 5×5×5 k-mesh): 40 s on 4 vCPUs (Intel Xeon)."]}}